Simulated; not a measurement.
{"formula": "Fr2LiTlF6", "space_group": "Fm-3m", "property": "refractive index and optical absorption", "method": {"name": "r²SCAN by independent particles, moved to HSE06's gap, without excitons, local fields, phonons or spin–orbit coupling", "program": "dft", "known_error": "In our tests on 54 crystals with direct gaps over 1.2 eV, it missed the refractive index measured below the gap by 3% on average, while Abbe numbers were about a quarter too high, and absorption near the edge was often only half the measured."}, "notes": ["If p, d or f levels of Tl form a band edge, spin–orbit coupling mixes them, which can brighten a weak or forbidden transition, though not one that parity forbids.", "The onsets share the error of HSE06's gap. In our tests on ten halides of Tl or Pb, HSE06 without spin–orbit coupling missed the measured gap by 0.3 eV on average, either way.", "The remaining notes are on the crystal's structure and ground state.", "Nearly all the compounds of Fr from which the hull is built are copies of like elements' compounds, so a missing competing phase is likelier than usual.", "The gap of a halide in r²SCAN is typically 25 to 35% too narrow, by our tests.", "With spin–orbit coupling a gap in r²SCAN is usually too narrow, so it needn't be nearer the real one than the gap without."], "caution": "Some of these results are doubtful; see the notes after them.", "values": {"refractive_index_at_long_wavelengths": 1.63, "electronic_permittivity": 2.65, "refractive_index_at_589_nm": 1.65, "abbe_number": 53, "onset_of_direct_absorption_at_1_per_μm_eV": 5.29, "onset_above_band_gap_eV": 0.13, "onset_of_direct_absorption_at_10_per_μm_eV": 5.7, "direct_absorption_at_589_nm_per_μm": 0, "efficiency_of_an_ideal_solar_cell_0.5_μm_thick_by_direct_absorption_percent": 0.0}, "structure": {"cell": {"a": 8.912}, "sites": [["Fr", "8c", 0.25, 0.25, 0.25], ["Li", "4a", 0, 0, 0], ["Tl", "4b", 0.5, 0.5, 0.5], ["F", "24e", 0.2531, 0, 0]], "relaxed_in": "r²SCAN", "starting_structure": "a guess, made by putting other elements into another crystal's structure, with its cell estimated from like compounds, by learned potentials and a fit to DFT's volumes"}, "ground_state": {"method": "r²SCAN", "program": "dft", "energy_above_hull_meV_per_atom": 22, "magnetic_order": "none"}, "notes_on_the_results": {"notes": ["Every transition is moved up by 1.22 eV, which makes the least direct gap 5.16 eV, as in HSE06. That is also its band gap.", "The transition across r²SCAN's least direct gap, at Γ, is forbidden or nearly so: its Kane energy 2|p|²/m is under 0.01 eV. The first transition at that point whose mean Kane energy is 1 eV or more lies 0.13 eV higher.", "Up to 12 eV, the mean ε₂, smoothed by 0.1 eV, has 5 peaks, of which the lowest in energy and the most prominent are 1.1 at 6.1 eV, 1.9 at 7.8 eV, 0.54 at 8.9 eV and 2.4 at 10.8 eV.", "Spin–orbit coupling, which is left out, narrows the least direct gap by 0.66 eV, and may move the onsets by as much."]}, "run_times": {"this_property": ["HSE06 single point with band energies (10 atoms, 3×3×3 k-mesh, bands at 3 k-points): 23 s on 16 vCPUs (AMD EPYC).", "r²SCAN single point with independent-particle optics, 2 runs (10 atoms, 5×5×5 k-mesh): 11 s (1 k-point for the optics, 20 empty bands) and 83 s (36 empty bands, k·p interpolation between the k-points) on 4 vCPUs (Intel Xeon).", "Together these used 12 vCPU-minutes."]}}